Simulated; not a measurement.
{"formula": "CuNb2Se4S2", "space_group": "C2/m", "property": "plasma frequency and Fermi velocity", "method": {"name": "r²SCAN+rVV10", "program": "The DFT code and BoltzTraP2 26.3.1", "known_error": "In our tests on 28 metals, its plasma frequencies missed the measured ones by 13% in the median and were mostly too high, most of all in the magnets Fe and FeSn, at 1.7 and 2.6 times the measured."}, "notes": ["The sums over the Fermi surface are at 300 K, without spin–orbit coupling, averaged over magnetic domains. The plasma frequency is Drude's, unscreened. All electrons are taken to have one mean free path λ, which isn't calculated. Correlations that make electrons heavier are left out.", "These are the figures of the magnetic order that is given, and can change much with that order."], "caution": "Some of these results are doubtful; see the notes after them.", "values": {"plasma_frequency_eV": 1.75, "rms_fermi_velocity_1e5_m_per_s": 2.77, "resistivity_times_mean_free_path_1e-16_ohm_m2": 62.3, "lowest_plasma_frequency_eV": 0.45, "highest_plasma_frequency_eV": 2.84, "resistivity_times_mean_free_path_along_best_axis_1e-16_ohm_m2": 27.9, "resistivity_times_mean_free_path_along_worst_axis_1e-16_ohm_m2": 261}, "structure": {"cell": {"a": 12.42, "b": 3.336, "c": 10.141, "beta": 115.89}, "sites": [["Cu", "2a", 0, 0, 0], ["Nb", "4i", 0.3248, 0, 0.7181], ["Se", "4i", 0.0006, 0, 0.2384], ["Se", "4i", 0.341, 0, 0.4561], ["S", "4i", 0.2023, 0, 0.1195]], "relaxed_in": "r²SCAN+rVV10", "starting_structure": "a calculated one from the Open Quantum Materials Database"}, "ground_state": {"method": "r²SCAN+rVV10", "program": "dft", "energy_above_hull_meV_per_atom": 71, "magnetic_order": "antiferromagnetic"}, "notes_on_the_results": {"notes": ["The plasma frequency is 2.84 eV along b, 0.96 at 15° from the normal to the ab plane and 0.45 at 15° from a, with a root mean square of 1.75. On their own k-mesh, these sums have 0.32 states per eV and atom at the Fermi level.", "The resistivity times λ is 27.9 × 10⁻¹⁶ Ω m² along b, 118 at 19° from the normal to the ab plane and 261 at 19° from a, with a harmonic mean of 62.3.", "These figures aren't quite converged: between the two densest k-meshes that gave a result, the lowest, the middle and the highest plasma frequency differ by 0.04, 0.03 and 0.12 eV, and their root mean square by 3%.", "A check of the slopes at some points suggests that the interpolation makes the plasma frequency about 3% too low.", "The remaining notes are on the crystal's structure and ground state.", "Each spin is spread over several atoms or lies between them. The spin density's absolute value adds up to 0.62 μB per formula unit, and the moments within atomic spheres, without their signs, to 0.39. The state that counts as parallel spins has a net moment of 0.37 μB per formula unit. DFT often gives a metal weak moments that the real one lacks, so this one's may not be real."]}, "run_times": {"this_property": ["r²SCAN+rVV10 single point with band energies, 57 runs (18 atoms, 240 k-points, spin-polarised): from 82 s (bands at 272 k-points) to 10 min (bands at 468 k-points) on 16 vCPUs (Intel Xeon), summing to 4.1 h.", "BoltzTraP2, band interpolation and Boltzmann transport, 4 runs (18 atoms): from 3 s (8 bands, 110 irreducible k-points) to 26 s (12 bands, 2,308 irreducible k-points) on 16 vCPUs, summing to 41 s.", "BoltzTraP2, band interpolation and Boltzmann transport (18 atoms, 12 bands, 6,482 irreducible k-points): 2.0 min on 32 vCPUs (Intel Xeon).", "BoltzTraP2, band interpolation and Boltzmann transport, out of memory (18 atoms, 12 bands, 14,038 irreducible k-points): 2 s on 32 vCPUs (AMD EPYC).", "Together these used 67 vCPU-hours."]}}